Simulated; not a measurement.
{"formula": "Sr3Sn4Bi", "space_group": "I4/mcm", "property": "Bader charges", "method": {"name": "r²SCAN, with Bader's analysis of the density", "program": "our DFT code", "known_error": "In our tests on over 100 crystals, our DFT code's and VASP's mean charges of an element differed by 0.01 e in the median, and by about 0.3 e at most, in perchlorates, where our DFT code's match a calculation with all the electrons."}, "notes": ["A Bader charge is not an oxidation state: in a salt it's usually smaller, and in an alloy it also counts how the atoms share the space.", "Our own script averages the atoms' charges, and gives any maximum of the density on a bond between two like atoms of a non-metal or metalloid to those atoms.", "Electrons between the atoms, as in an electride, count as an atom's unless the density has a maximum there.", "The values leave out spin–orbit coupling."], "values": {"mean_charges_e": {"Sr": 1.37, "Sn": -0.65, "Bi": -1.52}, "mean_basin_volumes_Å3": {"Sr": 21.1, "Sn": 37.3, "Bi": 48.2}}, "structure": {"cell": {"a": 8.999, "c": 12.874}, "sites": [["Sr", "4a", 0, 0, 0.25], ["Sr", "8h", 0.1644, 0.6644, 0], ["Sn", "16l", 0.1437, 0.6437, 0.3073], ["Bi", "4c", 0, 0, 0]], "relaxed_in": "r²SCAN", "starting_structure": "a calculated one from the Materials Project"}, "ground_state": {"method": "r²SCAN", "program": "our DFT code", "energy_above_hull_meV_per_atom": 13, "magnetic_order": "none"}, "run_times": {"this_property": ["Our DFT code, r²SCAN single point with Bader charges (16 atoms, 200 k-points): 18 s on 16 vCPUs (AMD EPYC)."]}}